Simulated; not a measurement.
{"formula": "B6O", "space_group": "R-3m", "property": "relaxed structure and ground state", "method": {"name": "MS2", "program": "VASP 6.6.1", "in_general": "The crystal is relaxed with density functional theory in VASP, a plane-wave PAW code, using MS2, a meta-GGA functional, with spin. DFT starts from a learned potential's guess (PET-MAD or PET-OMat) where that lies near the starting structure, and from the starting structure too where the guess goes far. A few collinear magnetic orders are tried wherever a moment survives, and the relaxation keeps the starting symmetry unless such an order lowers it. All this is at 0 K, for perfectly ordered crystals, without zero-point energy, spin–orbit coupling, a Hubbard U or long-range dispersion forces. VASP gives the energies, forces and stresses, and our own optimiser moves the atoms and the cell, with the stress corrected for the finite cutoff. In our tests, runs on one structure settled in states up to 0.17 eV per atom apart, and volumes were up to 8% too small."}, "structure": {"cell": {"a": 5.355, "c": 12.285}, "sites": [["B", "18h", 0.1106, 0.8894, 0.3874], ["B", "18h", 0.1581, 0.8419, 0.1405], ["O", "6c", 0, 0, 0.1216]], "relaxed_in": "MS2", "starting_structure": "a measured one from the Crystallography Open Database", "before_relaxation": {"space_group": "R-3m", "cell": {"a": 5.374, "c": 12.331}, "sites": [["B", "18h", 0.1123, 0.8877, 0.3877], ["B", "18h", 0.152, 0.848, 0.138], ["O", "6c", 0, 0, 0.125]]}}, "values": {"volume_Å3_per_atom": 7.26, "density_g_per_cm3": 2.64, "formation_energy_eV_per_atom": -0.732, "band_gap_eV": 2.39, "least_direct_gap_eV": 2.39, "magnetic_order": "none"}, "measured": ["Measured at an unlisted temperature: a = 5.374 Å and c = 12.331 Å (AIP Conference Proceedings 231, 201, 1991; COD 1540089). The relaxed volume is 1.1% smaller. In the measured cell, the relaxed fractional coordinates put every atom within 0.07 Å of its measured place. One B atom's nearest O in the measured crystal lies at 1.42 Å, and in the relaxed one those two lie 1.48 Å apart. Either the calculation or the measurement may be at fault, since published coordinates are often much less sure than the cell."], "notes_on_the_results": {"notes": ["Relaxed B₆O: space group R-3m, 14 atoms in the primitive cell, 7.26 Å³ per atom, 2.64 g/cm³", "Neighbours: B1 has 6 B (1 at 1.69, 4 at 1.78 and 1 at 1.81 Å). B2 has 1 O at 1.48 Å and 5 B (2 at 1.75, 2 at 1.78 and 1 at 1.81 Å). O has 3 B at 1.48 Å.", "Formation energy: −0.732 eV per atom, from α-rhombohedral B (space group R-3m) and O₂ molecules.", "Magnetism: no moments survive from a start with parallel spins.", "Band gap (MS2): 2.39 eV, direct, at the zone-boundary point k = (0, 0, 1.5). Here k is in the reciprocal axes of the conventional cell."]}, "run_times": {"this_calculation": ["VASP, MS2 single point, 2 runs (14 atoms): 42 s (6×6×6 k-mesh) and 70 s (4×4×4 k-mesh, spin-polarised, light settings) on 4 vCPUs.", "The learned potential PET-OMat, finite-difference Hessian to precondition DFT's relaxation (14 atoms): 9 s on 4 vCPUs (Intel Xeon).", "VASP, MS2 relaxation (14 atoms, 4×4×4 k-mesh, 3 steps): 68 s on 4 vCPUs (Intel Xeon).", "VASP, MS2 single point with band energies (14 atoms, 108 k-points, bands at 68 k-points): 2.4 min on 4 vCPUs (Intel Xeon).", "Together these used 22 vCPU-minutes."]}}